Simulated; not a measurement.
{"subject": "Diffusion of one Rh adatom on bare anatase TiO₂(101)", "series": ["Adatoms on bare anatase TiO₂(101), in which the adatom changes", "Rh adatoms on bare faces of compounds and semiconductors, in which the substrate changes"], "substrate": "The cell has Ti₄₈O₉₆ and one adatom, in 11.33 × 10.25 Å at 90°, and is 28.3 Å high. The slab was cut from the bulk crystal, with 4 corrugated layers, of which the lowest is held. Its back is bare. Its lattice constants are r²SCAN+rVV10's. The clean slab was relaxed in each semilocal method, also from one random shake, which found nothing lower by over 0.02 eV.", "method": {"r²SCAN+rVV10": "Plane-wave PAW in the DFT code, with a cutoff of 570 eV (the middle of a smooth one), 2 × 2 k-points shifted off Γ, Gaussian smearing of 0.01 eV extrapolated to zero, and a dipole correction. Spin is collinear, with a free moment. Each site and saddle is converged to 0.03 eV/Å on DFT's own forces, and each saddle's DFT curvature along its path is negative or nearly zero, unless a doubt says otherwise. Forces had an SCF tolerance of 1e-6 eV an atom, which is looser than the default. Each energy had the default, and the program's search for lower electronic states.", "rev-vdW-DF2": "Converged in the same way in the same cell, with a cutoff of 510 eV. r²SCAN+rVV10's points didn't give its barriers, so it had a search of its own, from those paths.", "PBEsol": "Converged in the same way in the same cell, with a cutoff of 510 eV. r²SCAN+rVV10's points didn't give its barriers, so it had a search of its own, from those paths.", "HSE06+D3(BJ)": "Single points on r²SCAN+rVV10's structures, at 510 eV, with the search for lower electronic states. D3 has its published weights, under which its coefficients can jump along a path, so the barriers are HSE06's without it. Only each route's highest saddle was repeated.", "search": "The learned potential PET-MAD-S v1.6.0, corrected to this case's 234 r²SCAN+rVV10 points, proposed the structures. From 14 unlike places it found 6 sites and traced 16 paths between sites. Exchange with the surface's atoms isn't covered. Every energy here is DFT's, but which sites a saddle joins, and the stability of each point in other directions, rest on that corrected potential. Routes that stop at a minimum beneath the surface weren't sought.", "left_out": "The energies have no zero-point or thermal part, and no spin–orbit coupling. The cell is neutral, and the surface has no defects but those named."}, "known_errors": ["Against 87 measured barriers on flat faces, mostly of metals, r²SCAN+rVV10's median error is 26% (0.08 eV), more often too high than too low, which misses our mark of 20%. Between cases that share an adatom or a substrate and differ by over 0.1 eV, it has the right order in 169 of 186 pairs, with a mean error of 47% of the mean difference. The measurements have errors too, and those of different laboratories sometimes differ severalfold. Only 9 of them aren't on metals (Ge(001), Si(001), TiO2(110), graphene), and there the median error is 31% (0.09 eV), or 26% in PBEsol.", "Against 26 measured adsorption energies of metal atoms, nearly all on metals, r²SCAN+rVV10's median error is 26% (0.53 eV; always guessing the measured median gives 15%), and it binds too strongly in 21. That misses our mark of 10%.", "A harder search from other starts, begun on another potential, was made for 19 random cases of this sort (4 slower ones, on the less symmetric faces above all, had not ended, and may do worse). It changed 1 of 18 barriers by over 0.03 eV (+0.12 eV), and 3 more had a value in only one of the searches. Rearranged structures are only met by chance, and it met one over 0.1 eV below the usual search's lowest in 4 of those cases. In one its lowest site was 0.1 eV (3%) lower.", "Thicker or wider slabs of this sort weren't tried with an adatom."], "meanings": "An adsorption energy is from the clean slab and the free atom, and is negative where the atom binds. A barrier for hopping is the highest saddle on the lowest route that was found from the adatom's lowest site to a copy of it, less that site's energy. A structure counts as rearranged, and not as a site, if an atom of the slab has left its place, or if the adatom lies over 2 Å below where it would touch the slab from above (by covalent radii).", "doubts": ["Some of these results are doubtful; see the notes after them."], "energies_eV": {"barrier for hopping, in the easiest direction": {"rev-vdW-DF2": 0.819, "PBEsol": 1.155}, "barrier for hopping, in any other direction": {"rev-vdW-DF2": 0.988, "PBEsol": 1.386}, "adsorption energy": {"rev-vdW-DF2": -3.071, "PBEsol": -3.786}}, "not_found": ["r²SCAN+rVV10 has no barrier for hopping in the easiest direction, as it didn't converge on the starting site.", "r²SCAN+rVV10 has no barrier for hopping in any other direction, as it didn't converge on the starting site.", "The adsorption energy isn't given in r²SCAN+rVV10, as its search lost a lower site.", "The adsorption energy isn't given in HSE06+D3(BJ), as it only repeated a site that isn't r²SCAN+rVV10's lowest."], "agreement_between_methods": ["The barrier for hopping spans 0.336 eV among these 2 methods, or 34% of their mean size.", "The adsorption energy spans 0.715 eV among these 2 methods, or 21% of their mean size.", "They agree on the sign of each energy that more than one of them gives."], "rates_per_second": {"about": "At 25, 100, 250 and 400 °C, for crossing one copy of that saddle from the site that its barrier counts from, by transition-state theory with no tunnelling or recrossing. The prefactors haven't been checked against measurements, and an error of 0.1 eV in a barrier changes a rate 49-fold at 25 °C and 5.6-fold at 400 °C.", "hopping, in the easiest direction": {"prefactor": "6.2e12, 7.8e12, 1.1e13, 1.4e13 (assumed to be kT/h, so these rates may be tenfold off or more)", "rev-vdW-DF2": "8.9e-2, 6.7e1, 1.4e5, 1.0e7", "PBEsol": "1.9e-7, 2.0e-3, 8.1e1, 3.2e4", "fastest_over_slowest": "4.8e5, 3.5e4, 1.7e3, 3.3e2"}, "hopping, in any other direction": {"prefactor": "6.2e12, 7.8e12, 1.1e13, 1.4e13 (assumed to be kT/h, so these rates may be tenfold off or more)", "rev-vdW-DF2": "1.2e-4, 3.5e-1, 3.3e3, 5.6e5", "PBEsol": "2.3e-11, 1.5e-6, 4.8e-1, 5.9e2", "fastest_over_slowest": "5.3e6, 2.4e5, 6.8e3, 9.5e2"}}, "sites_and_saddles_in_r²SCAN+rVV10": {"lowest site that the search matched": {"nearest_neighbours_A": "2 O at 2.01, 1 O at 2.04, 1 O at 2.17, 2 Ti at 2.63, 2 Ti at 2.76", "height_over_the_clean_slab's_outermost_atom_A": -0.04, "most_displaced_atom_of_the_slab": "O, by 0.27 Å", "adatom's_Bader_charge_e": 0.66, "adatom's_Hirshfeld_moment_muB": 0.0, "cell's_moment_muB": 1.0, "highest_filled_and_lowest_empty_level_at_the_sampled_k_points_from_the_vacuum_eV": {"HSE06+D3(BJ)": [-4.32, -4.12]}, "atoms_around_the_adatom_A": "Rh 0.00 0.00 0.00; O -2.00 0.06 0.08; O 2.00 0.06 0.08; O 0.00 1.66 -1.19; O 0.00 -2.14 -0.36; Ti -1.90 -1.59 -0.87; Ti 1.90 -1.59 -0.87; Ti -1.96 1.28 -1.46; Ti 1.96 1.28 -1.46; O -1.91 -0.64 -2.36; O 1.91 -0.64 -2.36; O -1.91 3.08 -0.64; O 1.91 3.08 -0.64; Ti 0.00 3.62 -0.78; Ti 0.00 -3.91 -1.37; O -1.85 1.64 -3.38; O 1.85 1.64 -3.38"}, "other site 1": {"nearest_neighbours_A": "1 O at 2.04, 1 O at 2.08, 1 Ti at 2.42", "height_over_the_clean_slab's_outermost_atom_A": 0.83, "most_displaced_atom_of_the_slab": "O, by 0.20 Å", "adatom's_Bader_charge_e": 0.3, "adatom's_Hirshfeld_moment_muB": 0.95, "cell's_moment_muB": 1.0, "highest_filled_and_lowest_empty_level_at_the_sampled_k_points_from_the_vacuum_eV": {"r²SCAN+rVV10": [-5.49, -4.39]}, "atoms_around_the_adatom_A": "Rh 0.00 0.00 0.00; O 0.00 1.23 -1.63; O 0.00 -1.95 -0.72; Ti 0.00 -0.75 -2.30; O 1.91 -0.36 -2.30; O -1.91 -0.36 -2.30; Ti -1.95 1.60 -1.67; Ti 1.95 1.60 -1.67; O -1.91 3.20 -0.80; O 1.91 3.20 -0.80; Ti 0.00 -3.52 -1.68; O 0.00 -2.56 -3.18"}, "other site 2": {"nearest_neighbours_A": "1 O at 2.06, 1 O at 2.14, 1 Ti at 2.27", "height_over_the_clean_slab's_outermost_atom_A": 1.1, "most_displaced_atom_of_the_slab": "O, by 0.22 Å", "adatom's_Bader_charge_e": 0.38, "adatom's_Hirshfeld_moment_muB": 0.96, "cell's_moment_muB": 1.0, "highest_filled_and_lowest_empty_level_at_the_sampled_k_points_from_the_vacuum_eV": {"r²SCAN+rVV10": [-5.31, -4.26]}, "atoms_around_the_adatom_A": "Rh 0.00 0.00 0.00; O 1.16 1.38 -0.99; O -0.90 -0.92 -1.71; Ti 1.17 -0.47 -1.89; O -2.70 1.21 -1.09; Ti -2.75 -0.38 -1.99; O 1.08 -2.31 -2.51; O 3.02 -0.90 -1.72; O 1.05 0.63 -3.40; Ti 1.10 2.39 -2.47; O -0.81 2.79 -2.46; Ti -0.84 -2.73 -2.54; O -0.83 -3.89 -1.11"}}, "in_the_other_searches": {"rev-vdW-DF2": {"lowest site": {"nearest_neighbours_A": "2 O at 2.01, 1 O at 2.05, 1 O at 2.18, 2 Ti at 2.63, 2 Ti at 2.75", "size_of_the_adatom's_moment_muB": 0.0}, "saddle of the easiest hop": {"nearest_neighbours_A": "1 O at 2.06, 1 O at 2.26, 1 O at 2.41, 2 Ti at 2.50", "size_of_the_adatom's_moment_muB": 0.9}}, "PBEsol": {"lowest site": {"nearest_neighbours_A": "2 O at 1.99, 1 O at 2.00, 1 O at 2.11, 2 Ti at 2.60, 1 Ti at 2.73, 1 Ti at 2.74", "size_of_the_adatom's_moment_muB": 0.0}, "saddle of the easiest hop": {"nearest_neighbours_A": "1 O at 2.03, 1 O at 2.21, 1 O at 2.41, 1 Ti at 2.45, 1 Ti at 2.53", "size_of_the_adatom's_moment_muB": 0.88}}}, "clean_surface": {"band_edges_on_a_Γ_centred_2x2_mesh_from_the_vacuum_eV": {"r²SCAN+rVV10": [-7.74, -4.99], "HSE06+D3(BJ)": [-8.47, -4.58]}, "the_same_at_the_k_points_of_the_adatom's_runs,_which_can_miss_the_edges": {"r²SCAN+rVV10": [-7.77, -4.86], "HSE06+D3(BJ)": [-8.5, -4.44]}}, "free_atom": {"moment_muB": {"r²SCAN+rVV10": 3.0, "rev-vdW-DF2": 3.0, "PBEsol": 3.0, "HSE06+D3(BJ)": 3.0}}, "notes_on_the_results": {"doubts": ["The search in r²SCAN+rVV10, rev-vdW-DF2 and PBEsol ended with a site or path that DFT hadn't converged and that might change a barrier.", "In rev-vdW-DF2 the routes are those of an earlier round of the search. The last round's corrected potential lost one of them, or put its site or top at a point that DFT hadn't converged, within 0.1 eV.", "At the lowest site that the search matched the atom lies within the top layers, with six or more of their atoms around it, so it is no ordinary adatom.", "For the lowest site that the search matched, the program warned in HSE06+D3(BJ) that the gap may close between the k-points."]}, "run_times": ["r²SCAN+rVV10 relaxation of a clean slab (144 atoms): 575 s on 16 vCPUs (Intel Xeon).", "search for sites and paths on the learned potential PET-MAD-S v1.6.0 (145 atoms): 2,944 s on 16 vCPUs (AMD EPYC).", "r²SCAN+rVV10 single points that steer the search in the DFT code, 16 runs (145 atoms): 198 to 2,133 s each on 16 vCPUs (AMD EPYC, AMD EPYC 9755, Intel Xeon, Intel Xeon 6975P-C).", "search for sites and paths on the learned potential PET-MAD-S v1.6.0, corrected to the DFT points so far, 27 runs (145 atoms): 831 to 12,602 s each on 16 vCPUs (AMD EPYC, Intel Xeon).", "r²SCAN+rVV10 points that settle a minimum, and its search for lower states, in the DFT code, 4 runs (145 atoms): 1,462 to 2,877 s each on 16 vCPUs (AMD EPYC, AMD EPYC 9755, Intel Xeon).", "r²SCAN+rVV10 points that settle a saddle, and its search for lower states, in the DFT code, 9 runs (145 atoms): 582 to 7,564 s each on 16 vCPUs (AMD EPYC, Intel Xeon).", "r²SCAN+rVV10 single points that steer the search in the DFT code, 6 runs (145 atoms): 17 to 40 s each on one H100.", "r²SCAN+rVV10 points that settle a minimum, and its search for lower states, in the DFT code, 5 runs (145 atoms): 77 to 214 s each on one H100.", "r²SCAN+rVV10 points that settle a saddle, and its search for lower states, in the DFT code, 12 runs (145 atoms): 76 to 598 s each on one H100.", "r²SCAN+rVV10 single point of a clean slab, with the search for lower states, in the DFT code (144 atoms): 631 s on 16 vCPUs (Intel Xeon).", "r²SCAN+rVV10 states of a free atom in the DFT code (1 atoms): 56 s on 8 vCPUs (AMD EPYC).", "r²SCAN+rVV10 single point of a clean slab, for its band edges, in the DFT code (144 atoms): 10 s on one H200.", "rev-vdW-DF2 relaxation of a clean slab, 2 runs (144 atoms): 95 to 493 s each on 16 vCPUs (AMD EPYC 9755, Intel Xeon).", "rev-vdW-DF2 single point of a clean slab, with the search for lower states, in the DFT code (144 atoms): 409 s on 16 vCPUs (Intel Xeon).", "rev-vdW-DF2 states of a free atom in the DFT code (1 atoms): 38 s on 8 vCPUs (AMD EPYC).", "rev-vdW-DF2 points that settle a minimum, and its search for lower states, in the DFT code, 4 runs (145 atoms): 42 to 152 s each on one H100.", "rev-vdW-DF2 single points that steer the search in the DFT code, 14 runs (145 atoms): 17 to 42 s each on one H100.", "rev-vdW-DF2 points that settle a saddle, and its search for lower states, in the DFT code, 17 runs (145 atoms): 65 to 165 s each on one H100.", "PBEsol relaxation of a clean slab, 2 runs (144 atoms): 51 to 389 s each on 16 vCPUs (AMD EPYC 9755).", "PBEsol single point of a clean slab, with the search for lower states, in the DFT code (144 atoms): 182 s on 16 vCPUs (Intel Xeon 6975P-C).", "PBEsol states of a free atom in the DFT code (1 atoms): 18 s on 8 vCPUs (AMD EPYC).", "PBEsol points that settle a minimum, and its search for lower states, in the DFT code, 4 runs (145 atoms): 39 to 79 s each on one H100.", "PBEsol single points that steer the search in the DFT code, 12 runs (145 atoms): 15 to 30 s each on one H100.", "PBEsol points that settle a saddle, and its search for lower states, in the DFT code, 10 runs (145 atoms): 55 to 136 s each on one H100.", "HSE06+D3(BJ) single point of a clean slab, with the search for lower states, in the DFT code (144 atoms): 79 s on one H100.", "HSE06+D3(BJ) states of a free atom in the DFT code (1 atoms): 57 s on 8 vCPUs (AMD EPYC).", "HSE06+D3(BJ) single point of a clean slab, for its band edges, in the DFT code (144 atoms): 15 s on one H100.", "HSE06+D3(BJ) single points, with the search for lower states, in the DFT code (145 atoms): 101 s on one H100."]}